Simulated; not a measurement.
{"formula": "WPdAu", "space_group": "P4/nmm", "property": "electric field gradients and quadrupole couplings", "method": {"name": "r²SCAN", "program": "our DFT code", "known_error": "These runs use's own PAW data, which differ from the ground state's."}, "notes": ["The gradients are for atoms at rest. Vzz is the tensor's principal value of largest size. A coupling is the size of eQVzz/h, for the isotope's tabulated quadrupole moment Q (Stone, IAEA, INDC(NDS)-0833, 2021).", "Spin–orbit coupling is left out, which can move the gradients at and beside W and Au. In our tests it moved some heavy elements' by next to nothing, and Bi's in Bi₂Se₃ by over half.", "We haven't compared a gradient at W with measurement, so the known error doesn't cover it."], "caution": "Some of these results are doubtful; see the notes after them.", "structure": {"origin_choice": 2, "cell": {"a": 2.763, "c": 12.585}, "sites": [["W", "2c", 0.25, 0.25, 0.0863], ["Pd", "2c", 0.25, 0.25, 0.763], ["Au", "2c", 0.25, 0.25, 0.4089]], "relaxed_in": "r²SCAN", "starting_structure": "a calculated one from the Alexandria database"}, "values": {"sites": {"W": {"Vzz_1e21_V_per_m2": -2.9, "asymmetry": 0.0}, "Pd": {"Vzz_1e21_V_per_m2": -0.74, "asymmetry": 0.0, "isotope": "105Pd", "quadrupole_coupling_size_MHz": 11.8, "highest_NQR_line_MHz": 3.53}, "Au": {"Vzz_1e21_V_per_m2": 8.0, "asymmetry": 0.0, "Vzz_axis": "along c", "isotope": "197Au", "quadrupole_coupling_size_MHz": 106, "highest_NQR_line_MHz": 52.9}}}, "ground_state": {"method": "r²SCAN", "program": "our DFT code", "energy_above_hull_meV_per_atom": 60, "magnetic_order": "none"}, "notes_on_the_results": {"notes": ["By Löwdin's projections in our DFT code, Au's d orbitals hold 9.75 electrons, and dxy + dx²−y² − (dxz + dyz)/2 − dz² is −0.01, with z along the axis of Vzz. These counts move charge from anions to cations, so they compare only between sites with like neighbours, and to about 0.03 electron. A positive imbalance makes Vzz more positive, but uneven p orbitals, which aren't counted, often outweigh it.", "The gradient at Pd is what is left of large parts that cancel. In our repeats of gradients over 0.3 × 10²¹ V/m² that passed our other checks, our DFT code's and VASP's sizes differed by over a quarter at 3 of 36 sites of Pd.", "The gradient at Au is less sure than the known error says. Those of linear gold(I) were 11 to 38% too small, and those of square-planar gold(III) up to 1.9 mm/s off, most of all where the measured one is near zero.", "At W and Pd, a coarser mesh of k-points may change the gradient by up to a quarter, or by 0.04 × 10²¹ V/m² where it is small."]}, "run_times": {"this_property": ["Our DFT code, r²SCAN single point with electric field gradients (6 atoms, 4,096 k-points): 89 s on 4 vCPUs (Intel Xeon).", "Our DFT code, r²SCAN single point with electric field gradients on a coarser k-mesh as a check (6 atoms, 1,944 k-points): 19 s on 4 vCPUs (Intel Xeon).", "Our DFT code, r²SCAN single point (6 atoms, 900 k-points): 14 s on 4 vCPUs (AMD EPYC).", "Together these used 8.1 vCPU-minutes."]}}